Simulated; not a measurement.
{"property": "binding of a point defect to a dislocation", "host": "GaAs", "host_structure": "zinc-blende", "dislocation": "Lomer edge dislocation", "burgers_vector": "1/2⟨110⟩, 4.01 Å long", "line": "⟨110⟩", "glide_plane": "{001}", "core": "As core", "form": "5/7 ring (rings as seen along the line)", "defect": "interstitial Be", "series": ["Interstitials at the Lomer edge dislocation (As core) in GaAs, by defect", "Interstitial Be at the dislocations of GaAs, by dislocation"], "definition": "The defect's energy in the perfect crystal less that at its best place found at the core, each over the same cell without it, so that a positive value means attraction. The defect is defined by the atoms added and removed, and may take any shape. The main value has the Fermi level 47% of the way up each method's own gap, which is about as near to the middle as the clean cores stay neutral in HSE06, and on each side the charge that HSE06 makes stable there, among those found. The cores' own bands keep their filling.", "cell": "A periodic cell of 560 atoms, 16.0 Å long along the line, has two straight dislocations of opposite sign. Each lies 20 Å from the nearest other, and the cell was strained to cancel its mean stress, except along the line. The two cores are chemically unlike, and can carry opposite charges, which shifts each one's electrostatic potential. One dislocation takes the defect.", "method": "Plane-wave PAW DFT in our DFT code, at 0 K, with no vibrations or spin–orbit coupling. Every run has a cutoff of 330 eV (the middle of its fade, and below the program's default for many elements), with our DFT code's larger frozen core for As, and Gaussian smearing of 0.01 eV. r²SCAN relaxed the structures, at its own lattice. The values in HSE06 and a dielectric-dependent r²SCAN hybrid (8.6% exact exchange, which is 1/ε∞ in r²SCAN) are single points on those. Each supercell's energy follows our DFT code's search for lower electronic states, magnetic ones included. The reference is a perfect supercell of 576 atoms with the same length along the line. Forces are under 0.02 eV/Å, at the k-point (¼, ¼, ¼). Charged cells have Kumagai and Oba's correction, with r²SCAN's static permittivity (a mean of 13.7), and the two cells are aligned by the potential at the atoms farthest from the cores. A charge counts only where our own test finds its carriers bound to the defect, and not spread through the cell or along a core. A carrier that only a hybrid's own relaxation would trap is missed.", "search": "At the core the learned potential PET-MAD made 96 relaxations, from unlike hollows and other places and from random leaps. At each charge of the main search another learned potential relaxed 76 starts. In 232 more in all, the interstitial had changed places with a near atom. DFT relaxed 32 structures: the lowest of those, and at other charges its own lowest and some with a bond opened. The perfect crystal was searched likewise, with 14 in DFT.", "known_errors": "This kind of calculation missed its small check against measurements. In Si, r²SCAN binds neutral O 44% and neutral B 90% more strongly than measured, and neutral Au 53% more weakly, though measurements average over sites. A weaker check of sites, mostly against images of nitride alloys, passed with 9 of 10: in eight cases in GaN, AlN and diamond (four from one experiment) r²SCAN puts the solute on the observed side of the core, as its size alone would, and in GaN it picks the dislocation that gathers more Al, but not the one that gathers more Mg. Binding energies in other hosts, and the charge levels, are unchecked. In 15 repeats, a cell with 1.8 times the atoms changed r²SCAN's binding by 0.025 eV (3%) on average, and by up to 0.08 eV (20%) for a charged dopant in GaAs. In 5, a longer line changed it by 0.016 eV (1%) on average. In 29 random cases, two searches from different seeds, one twice as wide and neither with exchanges of atoms, gave main values within 0.05 eV in 25. For a vacancy and an interstitial in SiC they differed by 0.6 and 0.7 eV (19 and 66%). In 6 cases the energy at some charge differed by over 0.1 eV, so the other charges and the levels are less sure. On 67 bindings in 14 semiconductors, r²SCAN in VASP differed by 0.024 eV (2%) on average, and at most by 0.18 eV (43%), for Cu in InP. That leaves out five in which VASP ended in another spin state, and those in which it gave no value. In 58 tests of r²SCAN, PBEsol and RPBE on small cells, these settings gave forces within 0.5% of those at 600 eV with the default cores.", "doubts": ["Some of these results are doubtful; see the notes after them."], "charge": {"at_the_core": 0, "in_the_perfect_crystal": 2}, "binding_energy_eV": {"r²SCAN": 0.89, "HSE06": 0.85, "dielectric-dependent r²SCAN hybrid": 0.9}, "by_charge": {"+2": {"r²SCAN at the core": "4 As + 6 Ga at 2.33–2.91 Å, 0.0 μB", "r²SCAN in the perfect crystal": "4 As + 6 Ga at 2.41–2.94 Å, 0.0 μB"}, "+1": {"r²SCAN at the core": "3 As + 3 Ga at 2.25–2.56 Å, 1.0 μB, and metastable, as freeing carriers to a band gains 0.20 eV", "r²SCAN in the perfect crystal": "4 As + 6 Ga at 2.40–2.94 Å, 1.0 μB"}, "0": {"r²SCAN at the core": "1 Ga + 3 As at 2.15–2.27 Å, 0.0 μB", "r²SCAN in the perfect crystal": "4 As + 1 Ga at 2.22–2.43 Å, 0.0 μB", "binding_eV": {"r²SCAN": 1.1, "HSE06": 1.1}}, "−2": {"r²SCAN at the core": "4 As at 2.17–2.28 Å, 0.0 μB, but not stable while the clean core is neutral, so the core itself may hold these carriers", "r²SCAN in the perfect crystal": "not calculated"}, "−3": {"r²SCAN at the core": "4 As at 2.17–2.28 Å, 1.0 μB, but not stable while the clean core is neutral, so the core itself may hold these carriers", "r²SCAN in the perfect crystal": "not calculated"}}, "charge_levels": {"about": "Transitions between the charges that count, in eV above the perfect crystal's valence edge, so with no shallow, hydrogen-like ones. HSE06 has only the charges that r²SCAN makes stable, or nearly so, in or near its gap, at the core or in the crystal. The core's are given only within the window in which the clean core stays neutral, as judged by the clean array's bands and by opening a bond to trap two carriers.", "r²SCAN": {"crystal's_gap": 0.96, "in_the_perfect_crystal": {"+2/0": 0.55}, "window": [0.24, 0.37], "at_the_core": {"+2/0": 0.33}, "binding_eV_with_the_Fermi_level_at_the_window's_ends": [0.74]}, "HSE06": {"crystal's_gap": 1.36, "in_the_perfect_crystal": {"+2/0": 0.76}, "window": [0.28, 0.69], "at_the_core": {"+2/0": 0.57}, "binding_eV_with_the_Fermi_level_at_the_window's_ends": [0.7, 0.95]}}, "by_place": {"about": "r²SCAN's binding at each unlike place that it relaxed, with the charge +2 there and in the perfect crystal. It leaves out 2 where the defect didn't hold that charge or the other dislocation changed, which may be lower. ", "columns": ["x from the core's middle (Å)", "y", "the clean site's volume (% over the crystal's)", "nearest atoms", "binding (eV)"], "rows": [[0.0, 13.6, -7.2, "4 As + 6 Ga at 2.33–2.91 Å"], [9.4, -0.1, 1.6, "3 As + 3 Ga at 2.20–2.65 Å", 0.25], [0.0, 8.2, -7.1, "4 As + 6 Ga at 2.36–2.94 Å", 0.06], [-7.1, 2.2, 0.4, "4 As + 2 Ga at 2.28–2.70 Å"], [2.2, -3.5, 8.7, "4 As + 1 Ga at 2.34–2.87 Å"]]}, "structures_in_r²SCAN": {"about": "Of the main states. Atoms are given in Å from the guest, with z along the line, and at the core y normal to {001}. The crystal's nearest neighbours are 2.45 Å apart. An interstitial's clean site is the six nearest atoms of the clean cell. A Löwdin charge depends on its basis, and suits only a comparison of the two places.", "clean_core": {"period_ang": 4.01, "in_8.02_ang_of_line": {"rings_of_3_4_5_or_7_atoms": {"5": 4, "7": 4}, "atoms_without_their_four_usual_neighbours": {"As bonded to 1 As and 3 Ga": 4}}, "shortest_and_longest_bonds_ang": {"Ga–As": [2.36, 2.66], "As–As": [2.49, 2.49]}, "least_and_greatest_bond_angle_deg": [93, 127]}, "at_the_core": {"ang_from_the_core's_middle": 2.2, "side": "away from the extra half-plane (stretched)", "clean_site's_Voronoi_volume_percent_over_the_crystal's": 9.7, "nearest_atoms": "1 Ga + 3 As at 2.15–2.27 Å", "host_atoms_that_moved_over_0.3_bonds": 2, "Lowdin_charge_e": 1.39, "moment_added_to_the_cell_muB": 0.0, "atoms": ["Be 0.00 0.00 0.00", "Ga 1.93 0.95 0.00", "As 0.11 -1.06 1.96", "As 0.11 -1.06 -1.96", "As -0.79 2.13 0.00", "Ga -2.06 -2.40 2.06", "Ga -2.06 -2.40 -2.06", "Ga 2.19 -2.46 1.98", "Ga 2.19 -2.46 -1.98", "Ga 0.60 0.35 3.95", "Ga 0.60 0.36 -3.95", "As -3.28 2.38 0.00", "Ga -0.23 3.60 1.94", "Ga -0.23 3.60 -1.94", "As -2.03 -3.84 0.00"]}, "in_the_perfect_crystal": {"nearest_atoms": "4 As + 6 Ga at 2.41–2.94 Å", "host_atoms_that_moved_over_0.3_bonds": 0, "Lowdin_charge_e": 1.48, "moment_added_to_the_cell_muB": 0.0, "charge_correction_eV": 0.22, "atoms": ["Be 0.00 0.00 0.00", "As -0.01 -2.41 0.00", "As 2.27 0.81 0.00", "As -1.14 0.81 -1.97", "As -1.14 0.81 1.97", "Ga 2.38 -1.69 0.00", "Ga -1.21 -1.68 -2.07", "Ga 1.19 1.70 -2.07", "Ga -1.21 -1.68 2.07", "Ga 1.19 1.70 2.07", "Ga -2.40 1.70 0.00"]}}, "notes_on_the_results": {"doubts": ["In r²SCAN the clean cell would itself take up charge at that Fermi level, so the neutral line isn't the true reference there.", "So whatever happens over about 5 Å from a core may owe more to the cell than to a lone dislocation."]}, "run_times": ["r²SCAN relaxation of the host alone in the dipole's cell, with a search for lower electronic states, in our DFT code (560 atoms): 49 s on one H200.", "a search of a defect's sites and shapes, with the learned potential PET-MAD, 2 runs (560 to 576 atoms): 349 to 514 s each on 16 vCPUs (AMD EPYC).", "r²SCAN relaxation of the defect in the dipole's cell, with a search for lower electronic states, in our DFT code, 32 runs (561 atoms): 46 to 275 s each on one H100.", "relaxations with a learned potential, and not DFT, 15 runs (561 to 577 atoms): 7 to 24 s each on one shared H100.", "r²SCAN relaxation of the host after the guest has left, in the dipole's cell, with a search for lower electronic states, in our DFT code, 6 runs (560 atoms): 50 to 68 s each on one H100.", "HSE06 single point of the defect in the dipole's cell, with a search for lower electronic states, in our DFT code, 4 runs (561 atoms): 92 to 103 s each on one H100.", "HSE06 single point of the host alone in the dipole's cell, with a search for lower electronic states, in our DFT code (560 atoms): 83 s on one H200.", "r²SCAN relaxation of carriers that the clean core traps, in the dipole's cell, with a search for lower electronic states, in our DFT code (560 atoms): 52 s on one H100.", "r²SCAN relaxation of carriers that the clean core traps, in the dipole's cell, with a search for lower electronic states, in our DFT code (560 atoms): 59 s on one H200.", "dielectric-dependent r²SCAN hybrid single point of the defect in the dipole's cell, with a search for lower electronic states, in our DFT code (561 atoms): 123 s on one H100.", "dielectric-dependent r²SCAN hybrid single point of the host alone in the dipole's cell, with a search for lower electronic states, in our DFT code (560 atoms): 116 s on one H200.", "r²SCAN relaxation of the host alone in the perfect supercell, with a search for lower electronic states, in our DFT code (576 atoms): 41 s on one H100.", "r²SCAN relaxation of the defect in the perfect supercell, with a search for lower electronic states, in our DFT code, 14 runs (577 atoms): 47 to 456 s each on one H100.", "HSE06 single point of the defect in the perfect supercell, with a search for lower electronic states, in our DFT code, 2 runs (577 atoms): 98 to 101 s each on one H100.", "HSE06 single point of the host alone in the perfect supercell, with a search for lower electronic states, in our DFT code (576 atoms): 87 s on one H200.", "dielectric-dependent r²SCAN hybrid single point of the defect in the perfect supercell, with a search for lower electronic states, in our DFT code (577 atoms): 127 s on one H100.", "dielectric-dependent r²SCAN hybrid single point of the host alone in the perfect supercell, with a search for lower electronic states, in our DFT code (576 atoms): 114 s on one H200."]}